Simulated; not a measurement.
{"formula": "CdBe2Se3", "space_group": "Fdd2", "property": "point defect", "of": {"defect": "Cd on Se's site", "site": ["Se", "16b", 0.0268, 0.4243, 0.6218]}, "method": {"name": "r²SCAN supercell at one k-point, searched from several starting structures in PBEsol, corrected for its size, and set against HSE06's band edges", "program": "VASP 6.6.1, with our DFT code for the band edges and the permittivity, and pydefect 0.10.1 for the correction"}, "notes": ["The remaining notes are on the crystal's structure and ground state.", "The gap in r²SCAN is typically 20 to 30% too narrow, by our tests."], "caution": "Some of these results are doubtful; see the notes after them.", "structure": {"cell": {"a": 7.817, "b": 23.376, "c": 10.769}, "sites": [["Cd", "16b", 0.0056, 0.172, 0], ["Be", "8a", 0, 0, 0.0007], ["Be", "8a", 0, 0, 0.4989], ["Be", "16b", 0.0016, 0.1649, 0.4972], ["Se", "16b", 0.0033, 0.2635, 0.1389], ["Se", "16b", 0.0268, 0.4243, 0.6218], ["Se", "16b", 0.0283, 0.082, 0.6102]], "relaxed_in": "r²SCAN", "starting_structure": "a calculated one from the Alexandria database"}, "values": {"host_band_gap_eV": 3.34, "stable_charges": [2, 1, 0, -1, -2], "transition_levels": [{"charges": "+2/+1", "above_valence_band_eV": 1.65, "below_conduction_band_eV": 1.69}, {"charges": "+1/0", "above_valence_band_eV": 1.94, "below_conduction_band_eV": 1.4}, {"charges": "0/-1", "above_valence_band_eV": 2.64, "below_conduction_band_eV": 0.71}, {"charges": "-1/-2", "above_valence_band_eV": 3.29, "below_conduction_band_eV": 0.05}], "formation_energy_with_fermi_level_at_valence_band_top_eV": {"+2": -0.4, "+1": 1.25, "0": 3.19, "-1": 5.82, "-2": 9.11, "-3": 12.63, "-4": 16.29}, "formation_energy_with_fermi_level_in_mid_gap_eV": 2.92, "growth_for_these_energies": {"favours_the_defect": "most", "chemical_potentials_from_elements_at_0_K_eV": {"Cd": 0.0, "Se": -1.53}, "in_equilibrium_with": ["the phases into which the crystal would decompose, in its place", "elemental Cd", "solid CdSe from the Materials Project"]}, "opposite_growth": {"chemical_potentials_from_elements_at_0_K_eV": {"Cd": -1.53, "Se": 0.0}, "in_equilibrium_with": ["the phases into which the crystal would decompose, in its place", "elemental Se", "solid CdSe from the Materials Project"], "adds_to_formation_energy_eV": 3.06}, "unpaired_electrons": {"+2": 0, "+1": 1, "0": 0, "-1": 1, "-2": 0}, "capture_of_a_carrier": {"charge_before": 2, "captures": "electron", "zero_phonon_line_eV": 1.69, "relaxation_energy_eV": 0.48, "mean_phonon_energy_meV": 26, "huang_rhys_factor": null, "classical_barrier_to_nonradiative_capture_eV": 0.75, "emission_peak_if_radiative_eV": 1.21, "emission_width_at_300_K_eV": 0.39}}, "ground_state": {"method": "r²SCAN", "program": "our DFT code", "energy_above_hull_meV_per_atom": 52, "magnetic_order": "none"}, "notes_on_the_results": {"notes": ["Charges from +2 to −4 were calculated, in a supercell of 72 atoms whose images lie 10.8 Å apart. There, at one mean-value k-point, away from Γ, VASP relaxed 25 defect structures with PBEsol, and then, with r²SCAN, the best at each charge that the defect held. A relaxation stops, often at its first step in the second functional, once it is predicted to gain under 4 meV more in the first or 8 meV in the second, and that gain is counted. One that runs out of steps may have up to 50 meV left. The size correction (after Kumagai and Oba) uses a static permittivity of 8.8 to 9.3 by axis. Of three sites it is on the one that is lowest at a charge of −4, by 0.06 and 0.29 eV in PBEsol. Its other charges were started only there, and on another site its levels may differ.", "Aligned by the mean electrostatic potential, HSE06's valence-band top lies 0.31 eV below r²SCAN's, and its conduction-band bottom 0.11 eV above r²SCAN's, whose gap is 2.92 eV with the supercell's settings. Unless it is said below, a deep level stays put while those edges move, so its depth changes by that edge's shift.", "At a charge of −2, it has 2 Be at 2.28 to 2.36 Å and 3 Cd at 2.65 to 2.84 Å, where Se had 2 Be at 2.21 Å and 2 Cd at 2.61 Å, and lies 0.3 Å off the site, and one Cd atom has moved 1.6 Å towards the defect's site. At a charge of −1, with one unpaired electron and 72% of the atoms' spin on two Be and one Cd, it has 2 Be at 2.33 Å and 2 Cd at 2.75 to 2.80 Å, where Se had 2 Be at 2.21 Å and 2 Cd at 2.61 Å, and lies 0.6 Å off the site. At a charge of 0, it has 2 Be at 2.44 to 2.46 Å and 2 Cd at 2.76 Å, where Se had 2 Be at 2.21 Å and 2 Cd at 2.61 Å, and lies 0.4 Å off the site. At a charge of +1, with one unpaired electron and 37% of the atoms' spin on two Cd, it has 2 Be at 2.52 to 2.58 Å and 2 Cd at 2.79 Å, where Se had 2 Be at 2.21 Å and 2 Cd at 2.61 Å, and lies 0.5 Å off the site. At a charge of +2, it has 2 Be at 2.68 Å, 2 Cd at 2.89 Å and 1 Se at 3.17 Å, where Se had 2 Be at 2.21 Å and 2 Cd at 2.61 Å, and lies 0.3 Å off the site.", "At a charge of −4 it or the atoms near it can rearrange, but the best such structure that was found misses being stable by 0.49 eV where it comes nearest: it has 2 Be at 2.28 to 2.32 Å and 4 Cd at 2.57 to 2.74 Å, where Se had 2 Be at 2.21 Å and 2 Cd at 2.61 Å, and lies 0.3 Å off the site, and 2 Cd atoms have moved 1.5 to 1.6 Å towards the defect's site.", "These energies put the crystal 52 meV per atom above its competing phases of other formulas, so it is taken as level with them, which narrows the chemical potentials' range or fixes them.", "At a charge of +2 the defect can capture an electron from the conduction-band bottom, which frees 1.69 eV. The atoms then move, by 7.9 amu^½ Å in mass-weighted distance, and give 0.48 eV to phonons, so the emission peaks at 1.21 eV. Of that relaxation, 0.09 eV is the correction for the cell's size, mostly for the ions' polarisation beyond it. The motion and its forces are only those within the cell. By the forces that set off that motion, the phonons' mean energy is 26 meV, and so the Huang–Rhys factor is 19. That makes the band 0.26 eV wide at half its height in the cold, and 0.39 eV at 300 K. The two states' parabolas cross 0.75 eV up, which is the classical barrier to capture without light. Any error in HSE06's gap passes into these energies. Stiff modes rule the phonons' mean energy, and far softer ones the atoms' motion, so that Huang–Rhys factor can't be trusted. In our tests in GaN, this method's emission peaks were 0.15 to 0.9 eV too low.", "That near the conduction-band bottom, and at so high a charge, (−1/−2) may not lie in the gap at all, given the error of the correction for the cell's size.", "With the Fermi level less than 0.20 eV above the valence-band top its energy is below zero, so it would form until it had pushed the Fermi level back. No growth is in equilibrium with so unstable a crystal. Its own atoms' chemical potentials are on average 0.05 eV higher than those that are used, and one element's may be many times that, which would shift the formation energies, but not the levels.", "At a charge of −3, where it isn't stable, the last carriers may be the band's own, which only so small a cell holds near the defect. The size correction reaches 2.8 eV, so the energy at a charge of −3 and −4 is less sure. The level (−1/−2) lies inside r²SCAN's own conduction band, and would leave the gap if it moved with that edge to HSE06's. Only the nearest neighbours are listed, so longer bonds may be left out. HSE06 often makes so wide a gap too narrow, by a few tenths of an eV or, in the widest, by over 2 eV, so levels may lie further from one edge or both than is given, and one just inside the true gap may be missed. The edges' error also passes into the formation energies of charged states, and of those with a shallow or localised carrier."], "on_the_method": {"known_error": "This sort of defect wasn't checked systematically, but donors' levels deeper than 0.1 eV were 0.4 eV from measured ones on average, and anion vacancies' 0.6 eV; formation energies were 0.5 eV off for Schottky and Frenkel pairs, nearly all in halides, and a like calculation of neutral oxygen vacancies was 0.8 eV off."}}, "run_times": {"this_property": ["Our DFT code, r²SCAN single point (24 atoms, 25 k-points): 26 s on 4 vCPUs (AMD EPYC).", "Our DFT code, HSE06 single point with band energies (24 atoms, 25 k-points, bands at 2 k-points): 4.1 min on 16 vCPUs (AMD EPYC).", "Our DFT code, r²SCAN single point with band energies (24 atoms, 48 k-points, bands at 4 k-points): 36 s on 4 vCPUs (AMD EPYC).", "Our DFT code, r²SCAN DFPT Γ-point phonons, permittivity and Born charges with their ground state (24 atoms, 32 k-points, further k-points of its own for the field's response): 3.4 min on 16 vCPUs (AMD EPYC).", "pydefect, finite-size charge corrections, 29 runs: 2 to 4 s each on 4 vCPUs, summing to 68 s.", "Its runs, timed or not, include those on the perfect crystal, and any on an element, but not those behind its hull of competing phases."]}}